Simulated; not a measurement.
{"material": "amorphous La₆₃Si₂₈Hf₉ oxide", "family": "amorphous high-κ oxides", "design": {"base": "La", "second": "Si", "second_percent": 28, "third": "Hf", "third_percent": 9, "fourth": null, "fourth_percent": 0, "nitrogen": 0}, "nominal_atomic_percent": {"Hf": 3.35, "La": 23.46, "O": 62.76, "Si": 10.43}, "method": "One cell of this glass, which learned potentials quenched from the melt and DFT then relaxed. One cell's values scatter about the glass's. Springs kept the hot anions from pairing. So fast a quench leaves more disorder than a real glass has, and the composition may really crystallise or unmix. VASP then calculated the cells in r²SCAN+rVV10 at one k-point, without spin. A cell counts as relaxed if no force is over 0.15 eV/Å. A learned potential proposes how the ions follow a strain or a field, and directions in which it slides are pinned. That can leave one cell's modulus a fifth too high. The moduli are Voigt's averages, an upper bound. Neighbours are counted within 1.32 times the cation's usual distance to its three nearest anions, and their means are over the cations. The mean bond length averages each kind of bond's median. The formation energy is from the elements' crystals and molecules, whose runs had their own cutoff and k-meshes, with no correction. The electrons' responses are plain r²SCAN's. The spectrum is of independent electrons on a finer mesh, with the empty bands raised by HSE06's shift. Tauc's line is fitted where α is 30,000 to 200,000 per cm, and no gap is given where it ends well below the cells' lowest transitions. The index is at 633 nm, from ε∞ in a finite field, with that spectrum's dispersion.", "check_against_measurements": {"summary": "Against measurements on dense films and bulk glasses of oxides and oxynitrides, this method's mean error, and its root-mean-square error in a change, were: density 1% low and 5% (45 cases); Young's modulus 18% low and 21% (29 cases); index 1% high and 3% (34 cases); dielectric constant κ 3% low and 37% (76 cases); Tauc gap 13% low and 23% (31 cases, and 1 with no value). Over amorphous materials of all sorts, they were 1% high and 2% for 50 bond lengths, and 1% high and 13% for 53 coordination numbers. No formation energy or thermal conductivity was compared.", "properties": {"density": {"bar": "met", "least_change_taken_as_resolved": "12%"}, "Young's modulus": {"bar": "missed, with an error in a change of 21% (23% among films), against a bar of 11% and 64% for predicting no change", "least_change_taken_as_resolved": "26%"}, "refractive index": {"bar": "missed, with an error in a change of 4.1% among films, against a bar of 3.5% and 19% for predicting no change", "least_change_taken_as_resolved": "7%"}, "dielectric constant κ": {"bar": "missed, with an error in a change of 37% (45% among films), against a bar of 15% and 90% for predicting no change", "least_change_taken_as_resolved": "57%"}, "Tauc gap": {"bar": "missed, with an error in a change of 23%, against a bar of 9% and 39% for predicting no change", "least_change_taken_as_resolved": "26%"}, "mean bond length": {"bar": "missed, with an error in a change of 2.7% among films, against a bar of 2% and 22% for predicting no change", "least_change_taken_as_resolved": "4%"}, "mean coordination number": {"bar": "missed, with an error in a change of 13% (15% among films), against a bar of 10% and 69% for predicting no change", "least_change_taken_as_resolved": "17%"}}}, "known_limit": "In the comparison with measurements, five of nine films with much La or Zr had a calculated κ of 1.6 to 1.8 times the measured one, though two of LaLuO₃ had a third too little. So a rise in κ that comes from adding either may not be real.", "atoms_in_the_cell": {"Hf": 4, "La": 24, "O": 64, "Si": 10}, "density_g_per_cm3": 5.554, "youngs_modulus_gpa": 74.388, "mean_coordination": 5.947, "mean_bond_length_angstrom": 2.302, "formation_energy_ev_per_atom": -3.56, "static_dielectric_constant": 17.306, "refractive_index": 1.913, "tauc_gap_ev": 5.407, "bulk_modulus_gpa": 75.173, "shear_modulus_gpa": 27.859, "electronic_dielectric_constant": 3.567, "hse06_gap_between_levels_at_gamma_ev": 5.078, "failures": [], "structure_from_the_learned_potential": {"cubic_cell_side_angstrom": 11.77, "positions_angstrom": {"Hf": [[7.741, 5.452, 8.536], [10.967, 7.339, 6.587], [4.207, 3.129, 1.914], [4.84, 6.363, 2.279]], "La": [[4.176, 6.663, 10.465], [0.881, 1.034, 10.74], [8.514, 9.609, 5.176], [9.998, 6.751, 3.012], [1.649, 8.758, 0.614], [9.887, 1.344, 5.129], [6.503, 0.563, 2.949], [0.738, 10.592, 4.444], [3.228, 1.658, 5.025], [0.642, 1.754, 2.268], [0.547, 4.05, 4.893], [5.4, 10.145, 11.25], [9.849, 8.06, 9.986], [4.919, 6.891, 6.549], [4.384, 10.299, 7.069], [8.594, 0.345, 9.351], [10.1, 3.533, 10.801], [5.796, 2.619, 8.632], [2.059, 7.357, 4.312], [1.545, 5.109, 1.092], [9.769, 10.519, 1.359], [1.365, 5.553, 8.63], [6.519, 4.23, 4.637], [7.005, 4.743, 0.171]], "O": [[7.637, 9.878, 9.537], [7.085, 9.386, 0.897], [3.838, 1.857, 7.661], [4.989, 2.315, 3.618], [10.478, 10.422, 9.411], [5.983, 0.723, 10.462], [5.915, 2.367, 0.868], [7.709, 0.316, 5.226], [1.305, 1.206, 8.136], [10.439, 3.371, 6.245], [6.83, 10.098, 3.49], [10.732, 8.704, 0.278], [0.392, 3.093, 0.24], [2.6, 10.736, 8.655], [3.591, 8.616, 5.777], [2.419, 11.483, 6.149], [7.75, 2.496, 10.746], [10.178, 11.043, 3.892], [2.372, 11.049, 0.356], [6.291, 7.615, 2.917], [8.698, 4.922, 3.681], [9.591, 7.44, 5.063], [1.14, 9.028, 2.836], [6.383, 2.463, 6.225], [2.498, 0.128, 2.976], [3.54, 6.239, 8.205], [9.104, 4.018, 1.278], [9.639, 11.68, 7.216], [3.778, 4.738, 0.797], [5.316, 8.734, 9.007], [8.121, 2.42, 3.391], [8.658, 3.517, 8.31], [3.051, 1.674, 0.978], [11.202, 4.1, 8.727], [5.749, 6.588, 0.442], [0.372, 8.527, 5.479], [11.479, 0.144, 0.937], [9.916, 9.096, 7.218], [11.493, 7.332, 8.589], [7.647, 7.46, 8.649], [7.755, 0.42, 0.699], [2.937, 7.006, 2.094], [2.436, 3.4, 3.046], [2.28, 3.288, 9.373], [8.747, 8.68, 2.739], [6.587, 5.242, 6.85], [2.025, 3.323, 6.631], [8.783, 5.627, 10.382], [0.538, 1.427, 4.64], [6.636, 0.452, 7.745], [1.78, 6.432, 10.985], [10.61, 3.07, 3.276], [9.566, 5.682, 7.344], [5.163, 0.202, 5.489], [6.722, 9.218, 6.912], [0.268, 10.733, 7.207], [5.806, 4.575, 2.388], [6.161, 4.78, 9.659], [0.647, 5.94, 6.232], [3.755, 8.651, 11.455], [10.508, 1.403, 10.134], [4.754, 11.428, 1.524], [0.365, 5.816, 3.168], [4.503, 5.939, 4.402]], "Si": [[10.037, 4.126, 7.607], [7.129, 8.897, 2.424], [3.201, 0.097, 1.481], [6.871, 8.879, 8.508], [6.831, 1.472, 11.637], [9.126, 3.581, 2.837], [6.504, 0.841, 6.173], [2.376, 2.5, 7.991], [10.553, 10.467, 7.801], [1.667, 11.462, 7.598]]}}, "structure_relaxed_by_dft": {"cubic_cell_side_angstrom": 11.696, "positions_angstrom": {"Hf": [[7.696, 5.333, 8.475], [10.823, 7.249, 6.638], [4.216, 3.156, 1.911], [4.85, 6.369, 2.287]], "La": [[4.242, 6.636, 10.412], [0.586, 0.269, 10.448], [8.437, 9.621, 5.282], [10.177, 6.909, 3.325], [1.679, 8.65, 0.583], [9.862, 1.36, 5.042], [6.503, 0.62, 2.965], [0.676, 10.521, 4.289], [3.199, 1.554, 4.901], [0.673, 1.749, 2.073], [0.622, 4.001, 4.808], [5.488, 10.06, 11.272], [9.76, 7.917, 9.951], [5.006, 6.951, 6.464], [4.273, 10.339, 7.159], [8.416, 0.462, 9.231], [10.117, 3.476, 10.732], [5.331, 2.576, 8.742], [2.097, 7.352, 4.313], [1.572, 5.117, 1.09], [9.601, 10.393, 1.352], [1.477, 5.559, 8.536], [6.562, 4.209, 4.636], [7.007, 4.72, 0.2]], "O": [[7.716, 9.809, 9.483], [7.175, 9.284, 0.96], [3.668, 1.415, 7.515], [4.991, 2.316, 3.594], [10.633, 10.458, 9.362], [5.821, 0.734, 10.441], [5.921, 2.379, 0.914], [7.609, 0.531, 5.266], [1.117, 1.28, 7.954], [10.426, 3.356, 6.172], [6.879, 10.112, 3.512], [10.676, 8.648, 0.225], [0.383, 3.257, 0.31], [2.188, 10.711, 8.656], [3.533, 8.626, 5.835], [2.312, 11.318, 6.04], [7.668, 2.464, 10.649], [10.065, 11.012, 3.832], [2.356, 10.986, 0.311], [6.201, 7.654, 3.03], [8.776, 4.992, 3.581], [9.263, 7.392, 5.301], [1.046, 8.916, 2.747], [6.034, 2.527, 6.291], [2.478, 0.079, 2.913], [3.635, 6.28, 8.142], [9.035, 3.876, 1.205], [9.405, 11.508, 7.146], [3.851, 4.775, 0.771], [5.288, 8.84, 9.032], [8.125, 2.485, 3.432], [8.713, 3.442, 8.283], [3.145, 1.669, 0.984], [11.3, 4.022, 8.645], [5.838, 6.63, 0.493], [0.061, 8.355, 5.196], [11.345, 0.047, 0.872], [9.803, 8.966, 7.368], [11.486, 7.277, 8.584], [7.475, 7.353, 8.643], [7.667, 0.363, 0.663], [2.961, 7.033, 2.085], [2.427, 3.399, 2.97], [2.77, 3.281, 9.089], [8.734, 8.598, 2.833], [6.645, 5.272, 6.744], [2.161, 3.26, 6.467], [8.781, 5.591, 10.312], [0.578, 1.402, 4.518], [6.43, 0.478, 7.753], [1.855, 6.42, 10.856], [10.621, 3.045, 3.205], [9.579, 5.622, 7.373], [5.103, 0.132, 5.434], [6.646, 9.182, 6.899], [0.095, 10.717, 6.934], [5.817, 4.588, 2.42], [6.11, 4.7, 9.596], [0.631, 5.914, 6.204], [3.799, 8.62, 11.42], [10.346, 1.352, 10.048], [4.761, 11.29, 1.546], [0.522, 5.769, 3.179], [4.446, 5.971, 4.385]], "Si": [[10.079, 4.06, 7.58], [7.132, 8.847, 2.509], [3.222, 0.083, 1.438], [6.839, 8.845, 8.496], [6.76, 1.465, 11.57], [9.145, 3.611, 2.792], [6.332, 0.924, 6.188], [2.38, 2.384, 7.82], [10.426, 10.399, 7.765], [1.479, 11.435, 7.423]]}}, "run_times": ["melt and quench on the learned potential PET-MAD-S 1.6 (with VASP's single points, to correct its pressure), 6 runs (102 atoms): 6,089 to 8,010 s each on 4 vCPUs (AMD EPYC).", "r²SCAN+rVV10 relaxation in VASP, 6 runs (102 atoms): 351 to 4,466 s each on 16 vCPUs (AMD EPYC, Intel Xeon).", "r²SCAN response to a field in VASP, 4 runs (102 atoms): 1,343 to 4,394 s each on 16 vCPUs (AMD EPYC, Intel Xeon).", "r²SCAN+rVV10 force constants in VASP, 4 runs (102 atoms): 823 to 2,048 s each on 16 vCPUs (AMD EPYC, Intel Xeon).", "r²SCAN+rVV10 elastic constants in VASP, 6 runs (102 atoms): 1,214 to 5,939 s each on 16 vCPUs (AMD EPYC, Intel Xeon).", "HSE06 levels in VASP, 4 runs (102 atoms): 316 to 604 s each on 16 vCPUs (AMD EPYC, Intel Xeon).", "r²SCAN optical spectrum in VASP, 4 runs (102 atoms): 1,256 to 1,611 s each on 16 vCPUs (AMD EPYC, Intel Xeon)."]}